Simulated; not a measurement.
{"formula": "BaZn2P2", "space_group": "I4/mmm", "property": "infrared spectrum", "method": {"name": "r²SCAN, from the harmonic vibrations at Γ and the Born charges", "program": "dft", "known_error": "In our tests of r²SCAN on 200 measured infrared and Raman lines of 41 crystals, half of the frequencies were within 1.6% and nine in ten within 7%, soft ones worst, but no intensity was compared with a measurement."}, "notes": ["By symmetry, the optical modes are A1g + B1g + 2Eg, seen in Raman spectra alone; and 2A2u + 2Eu, seen in infrared spectra alone.", "Only a few kinds of bond are examined in naming a mode's motion, so it may also stretch others.", "The lines are at their harmonic, transverse frequencies. Stability away from Γ wasn't calculated. Intensities are areas, averaged over directions and for a mole of the formula as it's written. A relative one has the largest as 100, and is null where symmetry forbids the line. Brackets give the direction of the field that is absorbed. Only the main shares of the kinetic energy are given.", "The remaining notes are on the crystal's structure and ground state.", "A real form can lie above another if it is made at high pressure or temperature. DFT can also misrank two forms, as r²SCAN puts rutile above anatase, and hcp Co above bcc."], "caution": "Some of these results are doubtful; see the notes after them.", "values": {"infrared_active_lines": 4, "strongest_line_cm-1": null}, "structure": {"cell": {"a": 4.002, "c": 13.279}, "sites": [["Ba", "2a", 0, 0, 0], ["Zn", "4d", 0, 0.5, 0.25], ["P", "4e", 0, 0, 0.3586]], "relaxed_in": "r²SCAN", "starting_structure": "a measured one from the Crystallography Open Database"}, "ground_state": {"method": "r²SCAN", "program": "dft", "energy_above_hull_meV_per_atom": 25, "magnetic_order": "none"}, "notes_on_the_results": {"notes": ["In r²SCAN the gap is only 0.14 eV, under the 0.3 eV that we ask of an infrared spectrum. So the spectrum's numbers are only as calculated, and none but the number of lines counts as a value.", "The Born charges, as means over directions and each element's atoms, are 3.54 for Ba, 1.68 for Zn and −3.45 for P. A line's dipole needn't follow from the mean Born charges, since their principal values run from 0.84 to 2.11 for Zn.", "The remaining notes are on the crystal's structure and ground state.", "The crystal lies 25 meV per atom above another structure of this formula, one built by analogy with a form of BaZn₂As₂, in space group Pnma.", "In r²SCAN, a gap as narrow as this crystal's is often half the real one, or less."]}, "run_times": {"this_property": ["r²SCAN DFPT Γ-point phonons, permittivity and Born charges with their ground state (5 atoms, 400 k-points, further k-points of its own for the field's response): 29 s on 16 vCPUs (AMD EPYC)."]}}